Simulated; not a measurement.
{"material": "Nb₃Au on F-terminated diamond(110)", "family": "contacts to diamond", "design": {"semiconductor": "diamond", "face": "(110)", "contact": "Nb3Au", "termination": "F"}, "name": "Nb₃Au on F-terminated diamond(110)", "semiconductor": "diamond", "semiconductor_face": "(110)", "contact": "Nb3Au", "contact_structure": "relaxed from COD 1510254", "contact_space_group": "Pm-3n", "spin": "none, so any magnetic order is left out", "terminating_element": "F", "segregated_element": null, "method": "Periodic cells of alternating semiconductor and contact, each with two interfaces and its own orientation of the contact, which takes the strain. The learned potential PET-MAD chose each cell's endings and arrangement. Our DFT code then relaxed all but the semiconductor's middle in r²SCAN (PAW, 480 eV). A barrier joins r²SCAN's Fermi level to the bulk's HSE06 band edges through the electrostatic potential in that middle, with spin–orbit coupling in the valence edge. It and the interface energy are means of the cell's two interfaces. The interface energy is against the bulk semiconductor and the strained contact, whose strain energy is the learned potential's, at the chemical potentials given, which are in the middle of any range that is left free, and against the pure element for any added atoms. That with no reservoir has each cell at the potentials that favour it least, of those that the two crystals allow. A relaxation has settled once its forces are under 0.12 eV/Å and the next step promises under 0.03 eV, or once they are under 0.35 eV/Å and two steps have gained under 0.03 eV.", "check_against_measurements": {"summary": "This method failed its comparison with measurements on such contacts. Against published hole barriers of 38 contacts on bare or terminated diamond, it was 0.62 eV off (root mean square), and 0.31 eV too high on average. The difference between two contacts or terminations was 0.66 eV off, which ties with the 0.67 eV of predicting none. Compounds and interface energies are unchecked. That comparison came before terminated faces were made to keep their order, and a rerun of most of those cases was no better. The calculated gap is 5.30 eV, against a measured 5.47 (as quoted by Baumann and Nemanich, Journal of Applied Physics 83, 2072, 1998). So these values are this method's, and aren't known to be a real contact's.", "properties": {}}, "notes": ["the interface energy includes the added atoms' binding, against their own gas or crystal, so it can be negative", "every interface is clean and at 0 K; the search lets the outer 3 to 4 Å of each crystal mix, which for a reactive metal can take up most or all of the contact, as that may be only 11 Å thick", "the search is short and can miss the lowest arrangement, and the barriers have no image lowering or band bending", "the k-mesh is shifted to leave out the zone's centre, so states at a band's very edge aren't sampled; a negative barrier means that the Fermi level lies in the band, and its size is rough", "VASP supplied the band edges' small steps from the k-mesh to the true extrema, and the spin–orbit shift", "each face has one terminating atom for each of its outer atoms, and the search favoured arrangements that keep that layer on it under the contact"], "caution": "Some of these results are doubtful; see the notes after them.", "electron_barrier_eV": 0.33, "hole_barrier_eV": 4.97, "hse06_band_gap_eV": 5.3, "interface_energy_J_per_m2": -2.3, "interface_energy_with_no_reservoir_J_per_m2": -2.27, "values_are": "means over the cells", "cells_without_a_result": 0, "barrier_standard_error_eV": 0.13, "barrier_standard_error_is": "from the 0.23 eV by which such a contact's cells usually scatter", "chemical_potentials_against_the_elements_eV": {"C": 0.0, "Nb": -0.09, "Au": -0.26}, "cells": [{"contact_face": "(100)", "contact_strains_percent": [2.4, -3.5], "area_angstrom2": 53.8, "formula": "C168Au10F24Nb32", "electron_barrier_eV": 0.26, "hole_barrier_eV": 5.04, "interface_energy_J_per_m2": -2.35, "rough_electron_barriers_at_the_semiconductors_upper_and_lower_faces_from_the_field_in_its_middle_eV": [0.2, 0.32], "k_mesh": [4, 4, 1], "largest_force_eV_per_angstrom": 0.288, "relaxation_settled": false, "thickest_mixed_layer_angstrom": 0.0, "contact_atoms": 42, "contact_atoms_over_3.6_angstrom_from_the_semiconductors": 42, "structure_from_the_learned_potential": {"lattice_angstrom": [[0.0, 7.121, 0.0], [-7.553, 0.0, 0.0], [3.742, 1.783, 35.755]], "species": ["Nb", "Nb", "Nb", "Nb", "Nb", "Nb", "Au", "Au", "Nb", "Nb", "F", "F", "F", "F", "F", "F", "F", "F", "F", "F", "F", "F", "C", "C", "C", "C", "C", "C", "C", "C", "C", "C", "C", "C", "C", "C", "C", "C", "C", "C", "C", "C", "C", "C", "C", "C", "C", "C", "C", "C", "C", "C", "C", "C", "C", "C", "C", "C", "C", "C", "C", "C", "C", "C", "C", "C", "C", "C", "C", "C", "C", "C", "C", "C", "C", "C", "C", "C", "C", "C", "C", "C", "C", "C", "C", "C", "C", "C", "C", "C", "C", "C", "C", "C", "C", "C", "C", "C", "C", "C", "C", "C", "C", "C", "C", "C", "C", "C", "C", "C", "C", "C", "C", "C", "C", "C", "C", "C", "C", "C", "C", "C", "C", "C", "C", "C", "C", "C", "C", "C", "C", "C", "C", "C", "C", "C", "C", "C", "C", "C", "C", "C", "C", "C", "C", "C", "C", "C", "C", "C", "C", "C", "C", "C", "C", "C", "C", "C", "C", "C", "C", "C", "C", "C", "C", "C", "C", "C", "C", "C", "C", "C", "C", "C", "C", "C", "C", "C", "C", "C", "C", "C", "C", "C", "C", "C", "C", "C", "C", "C", "F", "F", "F", "F", "F", "F", "F", "F", "F", "F", "F", "F", "Nb", "Nb", "Au", "Au", "Nb", "Nb", "Nb", "Nb", "Nb", "Nb", "Au", "Au", "Nb", "Nb", "Nb", "Nb", "Nb", "Nb", "Nb", "Nb", "Au", "Au", "Nb", "Nb", "Nb", "Nb", "Au", "Au", "Nb", "Nb", "Nb", "Nb"], "cartesian_positions_angstrom": [[-6.288, 5.777, -15.191], [-2.491, 2.258, -15.192], [-1.522, 6.723, -13.997], [-7.244, 1.322, -13.988], [-5.296, 3.213, -13.939], [-3.474, 4.836, -13.936], [-4.39, 0.452, -13.895], [-0.612, 4.012, -13.87], [-6.263, 5.935, -12.645], [-2.513, 2.08, -12.647], [-7.56, 6.703, -10.677], [-1.251, 1.311, -10.677], [-5.032, 6.709, -10.66], [-5.028, 3.136, -10.65], [-3.773, 1.303, -10.668], [-3.777, 4.861, -10.648], [-6.278, 4.841, -10.648], [-2.515, 3.167, -10.652], [-6.301, 1.29, -10.625], [-7.55, 3.152, -10.637], [-2.509, 6.714, -10.642], [-1.261, 4.864, -10.644], [-5.034, 2.635, -9.383], [-3.772, 5.374, -9.381], [-6.296, 1.815, -9.369], [-5.034, 6.2, -9.371], [-0.004, 6.197, -9.376], [-3.769, 1.814, -9.375], [-0.0, 2.648, -9.376], [-1.257, 1.819, -9.376], [-2.514, 6.206, -9.377], [-6.293, 5.383, -9.363], [-1.263, 5.368, -9.38], [-2.514, 2.639, -9.365], [-5.035, 3.572, -8.19], [-5.034, 0.018, -8.188], [-3.777, 4.435, -8.187], [-6.296, 0.878, -8.181], [-7.555, 0.016, -8.189], [-1.258, 0.876, -8.189], [-3.774, 0.875, -8.188], [-6.295, 4.435, -8.181], [-7.556, 3.576, -8.179], [-2.517, 3.576, -8.182], [-2.517, 0.014, -8.184], [-1.261, 4.44, -8.185], [-5.031, 2.669, -6.923], [-3.781, 5.344, -6.927], [-5.035, 6.232, -6.925], [-6.296, 5.347, -6.92], [-6.29, 1.78, -6.921], [-0.002, 6.232, -6.923], [-3.776, 1.781, -6.926], [-7.548, 2.671, -6.919], [-1.255, 1.785, -6.921], [-2.52, 6.233, -6.921], [-2.518, 2.669, -6.923], [-1.258, 5.344, -6.921], [-5.038, 3.563, -5.665], [-6.293, 0.89, -5.665], [-3.778, 4.448, -5.669], [-7.553, 3.563, -5.66], [-6.296, 4.449, -5.666], [-3.776, 0.89, -5.664], [-7.552, 7.129, -5.666], [-2.518, 7.125, -5.663], [-5.036, 0.004, -5.666], [-2.519, 3.562, -5.664], [-1.261, 0.888, -5.665], [-1.262, 4.446, -5.665], [-6.296, 1.781, -4.406], [-5.039, 2.671, -4.403], [-5.031, 6.232, -4.406], [-7.548, 6.232, -4.408], [-6.289, 5.342, -4.405], [-2.519, 2.672, -4.406], [-3.771, 5.34, -4.406], [-3.778, 1.783, -4.401], [-1.263, 1.781, -4.403], [-0.005, 2.669, -4.404], [-1.257, 5.341, -4.406], [-2.513, 6.232, -4.405], [0.0, 0.0, -3.147], [-1.259, 4.451, -3.147], [0.0, 3.561, -3.147], [-1.259, 0.89, -3.147], [-5.036, 0.0, -3.147], [-6.294, 4.451, -3.147], [-5.036, 3.561, -3.147], [-6.294, 0.89, -3.147], [-2.518, 0.0, -3.147], [-3.777, 4.451, -3.147], [-2.518, 3.561, -3.147], [-3.777, 0.89, -3.147], [-6.294, 1.78, -1.888], [0.0, 6.231, -1.888], [-6.294, 5.341, -1.888], [0.0, 2.67, -1.888], [-3.777, 1.78, -1.888], [-5.036, 6.231, -1.888], [-3.777, 5.341, -1.888], [-5.036, 2.67, -1.888], [-1.259, 1.78, -1.888], [-2.518, 6.231, -1.888], [-1.259, 5.341, -1.888], [-2.518, 2.67, -1.888], [-5.036, 3.561, -0.629], [-6.294, 0.89, -0.629], [-5.036, 0.0, -0.629], [-6.294, 4.451, -0.629], [-2.518, 3.561, -0.629], [-3.777, 0.89, -0.629], [-2.518, 0.0, -0.629], [-3.777, 4.451, -0.629], [0.0, 3.561, -0.629], [-1.259, 0.89, -0.629], [0.0, 0.0, -0.629], [-1.259, 4.451, -0.629], [-3.777, 5.341, 0.629], [-5.036, 2.67, 0.629], [-3.777, 1.78, 0.629], [-5.036, 6.231, 0.629], [-1.259, 5.341, 0.629], [-2.518, 2.67, 0.629], [-1.259, 1.78, 0.629], [-2.518, 6.231, 0.629], [-6.294, 5.341, 0.629], [-7.553, 2.67, 0.629], [-6.294, 1.78, 0.629], [-7.553, 6.231, 0.629], [-2.518, 0.0, 1.888], [-3.777, 4.451, 1.888], [-2.518, 3.561, 1.888], [-3.777, 0.89, 1.888], [0.0, 0.0, 1.888], [-1.259, 4.451, 1.888], [0.0, 3.561, 1.888], [-1.259, 0.89, 1.888], [-5.036, 0.0, 1.888], [-6.294, 4.451, 1.888], [-5.036, 3.561, 1.888], [-6.294, 0.89, 1.888], [-1.259, 1.78, 3.147], [-2.518, 6.231, 3.147], [-1.259, 5.341, 3.147], [-2.518, 2.67, 3.147], [-6.294, 1.78, 3.147], [-7.553, 6.231, 3.147], [-6.294, 5.341, 3.147], [-7.553, 2.67, 3.147], [-3.777, 1.78, 3.147], [-5.036, 6.231, 3.147], [-3.777, 5.341, 3.147], [-5.036, 2.67, 3.147], [-2.516, 3.565, 4.404], [-0.006, 0.0, 4.405], [-3.773, 4.45, 4.404], [-5.038, 0.004, 4.398], [-1.267, 4.448, 4.408], [-3.779, 0.892, 4.404], [-2.521, 0.0, 4.405], [-6.298, 0.887, 4.4], [-0.006, 3.567, 4.404], [-5.037, 3.568, 4.401], [-1.26, 0.892, 4.402], [-6.299, 4.453, 4.402], [-3.781, 5.355, 5.665], [-5.034, 6.218, 5.66], [-2.524, 2.655, 5.662], [-2.517, 6.214, 5.665], [-6.297, 5.36, 5.667], [-0.001, 2.654, 5.67], [-1.258, 5.351, 5.672], [-1.261, 1.795, 5.668], [-5.04, 2.659, 5.669], [-3.78, 1.791, 5.67], [-0.006, 6.219, 5.67], [-6.296, 1.784, 5.663], [-6.298, 4.416, 6.849], [-2.525, 0.043, 6.844], [0.004, 3.589, 6.861], [-5.034, 3.6, 6.858], [-3.775, 4.426, 6.858], [-3.788, 0.857, 6.857], [-2.523, 3.59, 6.857], [-6.296, 0.859, 6.859], [-1.261, 0.86, 6.855], [-1.26, 4.408, 6.862], [-0.001, 0.037, 6.863], [-5.041, 0.032, 6.857], [-3.776, 4.932, 8.12], [-6.293, 1.389, 8.115], [-7.543, 3.083, 8.155], [-0.015, 6.645, 8.131], [-2.53, 6.634, 8.144], [-6.314, 4.954, 8.132], [-5.031, 6.644, 8.116], [-1.248, 4.924, 8.126], [-3.782, 1.362, 8.16], [-2.536, 3.084, 8.123], [-1.264, 1.37, 8.15], [-5.022, 3.1, 8.168], [-6.302, 3.863, 10.122], [-2.527, 0.6, 10.127], [-4.414, 5.789, 11.334], [-0.637, 2.229, 11.366], [-7.276, 6.609, 11.41], [-1.54, 4.986, 11.418], [-3.488, 3.094, 11.467], [-5.331, 1.379, 11.474], [-6.297, 4.03, 12.664], [-2.533, 0.433, 12.666], [-0.633, 5.8, 14.02], [-4.409, 2.239, 14.027], [-7.22, 1.376, 13.955], [-3.438, 4.933, 13.963], [-1.604, 3.103, 13.949], [-5.388, 6.665, 13.956], [-2.528, 0.465, 15.272], [-6.301, 4.015, 15.271], [-5.389, 1.391, 16.615], [-1.608, 4.955, 16.614], [-0.638, 2.239, 16.612], [-4.414, 5.8, 16.609], [-7.212, 6.656, 16.619], [-3.433, 3.099, 16.618], [-2.532, 0.467, 17.95], [-6.308, 4.016, 17.951], [-0.641, 5.804, 19.213], [-4.416, 2.245, 19.205], [-7.228, 1.379, 19.273], [-3.445, 4.936, 19.255], [-1.609, 3.108, 19.275], [-5.392, 6.672, 19.258]]}, "structure_relaxed_in_r2scan": {"lattice_angstrom": [[0.0, 7.121, 0.0], [-7.553, 0.0, 0.0], [3.748, 1.766, 37.127]], "species": ["Nb", "Nb", "Nb", "Nb", "Nb", "Nb", "Au", "Au", "Nb", "Nb", "F", "F", "F", "F", "F", "F", "F", "F", "F", "F", "F", "F", "C", "C", "C", "C", "C", "C", "C", "C", "C", "C", "C", "C", "C", "C", "C", "C", "C", "C", "C", "C", "C", "C", "C", "C", "C", "C", "C", "C", "C", "C", "C", "C", "C", "C", "C", "C", "C", "C", "C", "C", "C", "C", "C", "C", "C", "C", "C", "C", "C", "C", "C", "C", "C", "C", "C", "C", "C", "C", "C", "C", "C", "C", "C", "C", "C", "C", "C", "C", "C", "C", "C", "C", "C", "C", "C", "C", "C", "C", "C", "C", "C", "C", "C", "C", "C", "C", "C", "C", "C", "C", "C", "C", "C", "C", "C", "C", "C", "C", "C", "C", "C", "C", "C", "C", "C", "C", "C", "C", "C", "C", "C", "C", "C", "C", "C", "C", "C", "C", "C", "C", "C", "C", "C", "C", "C", "C", "C", "C", "C", "C", "C", "C", "C", "C", "C", "C", "C", "C", "C", "C", "C", "C", "C", "C", "C", "C", "C", "C", "C", "C", "C", "C", "C", "C", "C", "C", "C", "C", "C", "C", "C", "C", "C", "C", "C", "C", "C", "C", "F", "F", "F", "F", "F", "F", "F", "F", "F", "F", "F", "F", "Nb", "Nb", "Au", "Au", "Nb", "Nb", "Nb", "Nb", "Nb", "Nb", "Au", "Au", "Nb", "Nb", "Nb", "Nb", "Nb", "Nb", "Nb", "Nb", "Au", "Au", "Nb", "Nb", "Nb", "Nb", "Au", "Au", "Nb", "Nb", "Nb", "Nb"], "cartesian_positions_angstrom": [[-6.261, 5.801, -16.016], [-2.497, 2.24, -16.016], [-1.525, 6.736, -14.814], [-7.243, 1.302, -14.812], [-5.302, 3.186, -14.828], [-3.46, 4.849, -14.82], [-4.377, 0.458, -14.506], [-0.599, 4.018, -14.494], [-6.312, 5.84, -13.556], [-2.451, 2.208, -13.554], [-7.559, 6.704, -10.636], [-1.25, 1.3, -10.628], [-5.028, 6.704, -10.631], [-5.035, 3.153, -10.627], [-3.781, 1.294, -10.624], [-3.774, 4.845, -10.618], [-6.296, 4.856, -10.628], [-2.522, 3.146, -10.636], [-6.297, 1.296, -10.623], [-7.551, 3.151, -10.626], [-2.515, 6.706, -10.629], [-1.261, 4.85, -10.62], [-5.037, 2.646, -9.382], [-3.774, 5.364, -9.379], [-6.294, 1.807, -9.381], [-5.033, 6.2, -9.382], [-0.001, 6.2, -9.384], [-3.779, 1.808, -9.38], [0.002, 2.645, -9.381], [-1.257, 1.81, -9.38], [-2.516, 6.202, -9.383], [-6.294, 5.37, -9.378], [-1.259, 5.364, -9.38], [-2.518, 2.639, -9.381], [-5.036, 3.573, -8.182], [-5.035, 0.011, -8.184], [-3.776, 4.437, -8.179], [-6.293, 0.876, -8.184], [-7.552, 0.011, -8.186], [-1.257, 0.878, -8.184], [-3.775, 0.876, -8.183], [-6.294, 4.438, -8.182], [-7.553, 3.574, -8.182], [-2.517, 3.572, -8.184], [-2.516, 0.012, -8.185], [-1.259, 4.438, -8.18], [-5.036, 2.666, -6.926], [-3.776, 5.343, -6.922], [-5.035, 6.232, -6.923], [-6.294, 5.343, -6.923], [-6.296, 1.778, -6.925], [0.0, 6.231, -6.924], [-3.776, 1.778, -6.924], [-7.554, 2.668, -6.925], [-1.259, 1.778, -6.924], [-2.517, 6.233, -6.924], [-2.518, 2.667, -6.925], [-1.259, 5.343, -6.923], [-5.034, 3.558, -5.669], [-6.294, 0.889, -5.666], [-3.777, 4.45, -5.666], [-7.553, 3.56, -5.668], [-6.293, 4.449, -5.667], [-3.777, 0.89, -5.664], [-7.553, 7.12, -5.664], [-2.516, 7.123, -5.666], [-5.035, -0.002, -5.663], [-2.517, 3.56, -5.668], [-1.257, 0.892, -5.663], [-1.258, 4.451, -5.666], [-6.293, 1.78, -4.407], [-5.035, 2.672, -4.407], [-5.038, 6.23, -4.404], [-7.554, 6.23, -4.405], [-6.296, 5.339, -4.408], [-2.516, 2.672, -4.407], [-3.778, 5.341, -4.407], [-3.775, 1.781, -4.405], [-1.257, 1.782, -4.404], [0.002, 2.672, -4.408], [-1.261, 5.341, -4.406], [-2.52, 6.232, -4.407], [0.0, 0.0, -3.147], [-1.259, 4.451, -3.147], [0.0, 3.561, -3.147], [-1.259, 0.89, -3.147], [-5.036, 0.0, -3.147], [-6.294, 4.451, -3.147], [-5.036, 3.561, -3.147], [-6.294, 0.89, -3.147], [-2.518, 0.0, -3.147], [-3.777, 4.451, -3.147], [-2.518, 3.561, -3.147], [-3.777, 0.89, -3.147], [-6.294, 1.78, -1.888], [0.0, 6.231, -1.888], [-6.294, 5.341, -1.888], [0.0, 2.67, -1.888], [-3.777, 1.78, -1.888], [-5.036, 6.231, -1.888], [-3.777, 5.341, -1.888], [-5.036, 2.67, -1.888], [-1.259, 1.78, -1.888], [-2.518, 6.231, -1.888], [-1.259, 5.341, -1.888], [-2.518, 2.67, -1.888], [-5.036, 3.561, -0.629], [-6.294, 0.89, -0.629], [-5.036, 0.0, -0.629], [-6.294, 4.451, -0.629], [-2.518, 3.561, -0.629], [-3.777, 0.89, -0.629], [-2.518, 0.0, -0.629], [-3.777, 4.451, -0.629], [0.0, 3.561, -0.629], [-1.259, 0.89, -0.629], [0.0, 0.0, -0.629], [-1.259, 4.451, -0.629], [-3.777, 5.341, 0.629], [-5.036, 2.67, 0.629], [-3.777, 1.78, 0.629], [-5.036, 6.231, 0.629], [-1.259, 5.341, 0.629], [-2.518, 2.67, 0.629], [-1.259, 1.78, 0.629], [-2.518, 6.231, 0.629], [-6.294, 5.341, 0.629], [-7.553, 2.67, 0.629], [-6.294, 1.78, 0.629], [-7.553, 6.231, 0.629], [-2.518, 0.0, 1.888], [-3.777, 4.451, 1.888], [-2.518, 3.561, 1.888], [-3.777, 0.89, 1.888], [0.0, 0.0, 1.888], [-1.259, 4.451, 1.888], [0.0, 3.561, 1.888], [-1.259, 0.89, 1.888], [-5.036, 0.0, 1.888], [-6.294, 4.451, 1.888], [-5.036, 3.561, 1.888], [-6.294, 0.89, 1.888], [-1.259, 1.78, 3.147], [-2.518, 6.231, 3.147], [-1.259, 5.341, 3.147], [-2.518, 2.67, 3.147], [-6.294, 1.78, 3.147], [-7.553, 6.231, 3.147], [-6.294, 5.341, 3.147], [-7.553, 2.67, 3.147], [-3.777, 1.78, 3.147], [-5.036, 6.231, 3.147], [-3.777, 5.341, 3.147], [-5.036, 2.67, 3.147], [-2.518, 3.561, 4.404], [0.001, 0.0, 4.405], [-3.778, 4.451, 4.405], [-5.035, -0.002, 4.406], [-1.259, 4.452, 4.405], [-3.777, 0.89, 4.406], [-2.517, 0.002, 4.406], [-6.293, 0.891, 4.405], [-0.001, 3.562, 4.406], [-5.035, 3.559, 4.407], [-1.258, 0.891, 4.407], [-6.294, 4.449, 4.406], [-3.776, 5.352, 5.665], [-5.035, 6.216, 5.665], [-2.518, 2.66, 5.666], [-2.519, 6.221, 5.67], [-6.295, 5.352, 5.67], [0.0, 2.66, 5.668], [-1.26, 5.356, 5.664], [-1.259, 1.794, 5.668], [-5.035, 2.656, 5.669], [-3.775, 1.792, 5.668], [0.0, 6.219, 5.666], [-6.295, 1.792, 5.665], [-6.295, 4.421, 6.868], [-2.517, 0.03, 6.87], [-0.003, 3.591, 6.867], [-5.035, 3.589, 6.865], [-3.777, 4.425, 6.863], [-3.777, 0.862, 6.867], [-2.518, 3.589, 6.862], [-6.294, 0.864, 6.862], [-1.258, 0.864, 6.866], [-1.261, 4.428, 6.862], [0.0, 0.026, 6.863], [-5.035, 0.026, 6.861], [-3.774, 4.937, 8.108], [-6.291, 1.376, 8.107], [-7.563, 3.082, 8.12], [0.0, 6.629, 8.105], [-2.513, 6.639, 8.132], [-6.298, 4.927, 8.132], [-5.035, 6.635, 8.104], [-1.266, 4.936, 8.107], [-3.787, 1.371, 8.123], [-2.518, 3.083, 8.11], [-1.253, 1.374, 8.118], [-5.025, 3.083, 8.122], [-6.216, 3.916, 10.754], [-2.604, 0.544, 10.754], [-4.404, 5.785, 11.713], [-0.628, 2.223, 11.743], [-7.266, 6.601, 12.031], [-1.55, 4.972, 12.024], [-3.485, 3.085, 12.047], [-5.334, 1.371, 12.042], [-6.32, 4.024, 13.23], [-2.498, 0.427, 13.23], [-0.635, 5.787, 14.644], [-4.41, 2.225, 14.581], [-7.241, 1.355, 14.544], [-3.449, 4.917, 14.515], [-1.582, 3.103, 14.51], [-5.375, 6.66, 14.481], [-2.547, 0.47, 15.845], [-6.278, 3.989, 15.844], [-5.383, 1.369, 17.165], [-1.615, 4.913, 17.179], [-0.65, 2.24, 17.171], [-4.426, 5.801, 17.165], [-7.22, 6.673, 17.178], [-3.456, 3.096, 17.166], [-2.524, 0.439, 18.49], [-6.305, 4.017, 18.49], [-0.632, 5.789, 19.726], [-4.41, 2.225, 19.735], [-7.24, 1.357, 19.802], [-3.453, 4.915, 19.821], [-1.585, 3.102, 19.836], [-5.37, 6.662, 19.854]]}}, {"contact_face": "(100)", "contact_strains_percent": [2.4, -3.5], "area_angstrom2": 53.8, "formula": "C168Au10F24Nb32", "electron_barrier_eV": 0.31, "hole_barrier_eV": 4.98, "interface_energy_J_per_m2": -2.25, "k_mesh": [6, 4, 1], "largest_force_eV_per_angstrom": 0.272, "relaxation_settled": true, "thickest_mixed_layer_angstrom": 0.0, "contact_atoms": 42, "contact_atoms_over_3.6_angstrom_from_the_semiconductors": 42, "structure_from_the_learned_potential": {"lattice_angstrom": [[5.035, 0.0, 0.0], [0.0, 10.682, 0.0], [1.228, -3.521, 35.778]], "species": ["Nb", "Nb", "Nb", "Nb", "Nb", "Nb", "Au", "Au", "Nb", "Nb", "F", "F", "F", "F", "F", "F", "F", "F", "F", "F", "F", "F", "C", "C", "C", "C", "C", "C", "C", "C", "C", "C", "C", "C", "C", "C", "C", "C", "C", "C", "C", "C", "C", "C", "C", "C", "C", "C", "C", "C", "C", "C", "C", "C", "C", "C", "C", "C", "C", "C", "C", "C", "C", "C", "C", "C", "C", "C", "C", "C", "C", "C", "C", "C", "C", "C", "C", "C", "C", "C", "C", "C", "C", "C", "C", "C", "C", "C", "C", "C", "C", "C", "C", "C", "C", "C", "C", "C", "C", "C", "C", "C", "C", "C", "C", "C", "C", "C", "C", "C", "C", "C", "C", "C", "C", "C", "C", "C", "C", "C", "C", "C", "C", "C", "C", "C", "C", "C", "C", "C", "C", "C", "C", "C", "C", "C", "C", "C", "C", "C", "C", "C", "C", "C", "C", "C", "C", "C", "C", "C", "C", "C", "C", "C", "C", "C", "C", "C", "C", "C", "C", "C", "C", "C", "C", "C", "C", "C", "C", "C", "C", "C", "C", "C", "C", "C", "C", "C", "C", "C", "C", "C", "C", "C", "C", "C", "C", "C", "C", "C", "F", "F", "F", "F", "F", "F", "F", "F", "F", "F", "F", "F", "Nb", "Nb", "Au", "Au", "Nb", "Nb", "Nb", "Nb", "Nb", "Nb", "Au", "Au", "Nb", "Nb", "Nb", "Nb", "Nb", "Nb", "Nb", "Nb", "Nb", "Nb", "Au", "Au", "Nb", "Nb", "Au", "Au", "Nb", "Nb", "Nb", "Nb"], "cartesian_positions_angstrom": [[1.27, 9.154, -15.211], [1.271, 3.858, -15.215], [0.064, 1.178, -14.01], [2.478, 1.178, -14.004], [0.059, 6.513, -13.952], [2.483, 6.518, -13.946], [3.786, 3.841, -13.872], [3.786, 9.19, -13.856], [1.268, 3.718, -12.65], [1.266, 9.331, -12.634], [5.013, 3.043, -10.728], [2.508, 10.172, -10.73], [0.012, 10.163, -10.729], [2.536, 3.049, -10.728], [-0.005, 6.614, -10.701], [2.527, 6.613, -10.703], [3.774, 8.332, -10.589], [1.258, 8.305, -10.582], [1.266, 4.772, -10.578], [1.253, 1.187, -10.566], [3.781, 4.765, -10.564], [3.78, 1.18, -10.565], [2.508, 9.748, -9.387], [0.001, 6.19, -9.392], [5.029, 9.747, -9.385], [2.521, 6.193, -9.391], [5.041, 2.629, -9.384], [2.518, 2.631, -9.384], [3.769, 8.914, -9.364], [3.778, 1.799, -9.361], [1.263, 1.797, -9.354], [1.25, 8.921, -9.342], [3.778, 5.361, -9.348], [1.262, 5.368, -9.339], [2.517, 0.017, -8.186], [5.032, 0.021, -8.189], [2.516, 7.136, -8.185], [0.0, 3.578, -8.187], [2.521, 3.582, -8.186], [5.035, 7.133, -8.187], [3.777, 7.998, -8.162], [3.774, 0.882, -8.166], [1.256, 7.993, -8.162], [1.257, 0.877, -8.162], [1.259, 4.435, -8.165], [3.78, 4.442, -8.161], [0.001, 2.666, -6.922], [5.034, 9.79, -6.917], [2.518, 6.228, -6.92], [2.516, 9.785, -6.92], [2.513, 2.662, -6.921], [0.0, 6.229, -6.918], [3.775, 8.901, -6.913], [3.776, 1.781, -6.911], [1.256, 1.778, -6.911], [1.258, 8.899, -6.911], [3.777, 5.343, -6.908], [1.259, 5.341, -6.909], [5.034, 0.004, -5.655], [0.002, 3.56, -5.662], [2.517, 3.56, -5.661], [-0.002, 7.124, -5.66], [3.775, 8.014, -5.657], [2.518, 7.122, -5.662], [1.258, 8.01, -5.654], [1.257, 0.892, -5.661], [2.516, 0.004, -5.663], [3.776, 0.892, -5.655], [3.777, 4.447, -5.658], [1.259, 4.448, -5.655], [3.777, 1.779, -4.399], [2.519, 6.231, -4.401], [5.037, 9.79, -4.4], [2.517, 2.667, -4.4], [3.778, 8.903, -4.399], [-0.001, 6.232, -4.402], [2.518, 9.792, -4.401], [1.26, 8.902, -4.398], [1.258, 5.34, -4.4], [-0.001, 2.67, -4.401], [1.257, 1.777, -4.402], [3.777, 5.336, -4.4], [0.0, 7.121, -3.147], [3.777, 4.451, -3.147], [0.0, 0.0, -3.147], [3.777, 8.011, -3.147], [0.0, 3.561, -3.147], [3.777, 0.89, -3.147], [2.518, 7.121, -3.147], [1.259, 4.451, -3.147], [2.518, 0.0, -3.147], [1.259, 8.011, -3.147], [2.518, 3.561, -3.147], [1.259, 0.89, -3.147], [1.259, 8.902, -1.888], [0.0, 6.231, -1.888], [1.259, 1.78, -1.888], [0.0, 9.792, -1.888], [1.259, 5.341, -1.888], [0.0, 2.67, -1.888], [3.777, 8.902, -1.888], [2.518, 6.231, -1.888], [3.777, 1.78, -1.888], [2.518, 9.792, -1.888], [3.777, 5.341, -1.888], [2.518, 2.67, -1.888], [2.518, 0.0, -0.629], [1.259, 8.011, -0.629], [2.518, 3.561, -0.629], [1.259, 0.89, -0.629], [2.518, 7.121, -0.629], [1.259, 4.451, -0.629], [0.0, 0.0, -0.629], [3.777, 8.011, -0.629], [0.0, 3.561, -0.629], [3.777, 0.89, -0.629], [0.0, 7.121, -0.629], [3.777, 4.451, -0.629], [3.777, 1.78, 0.629], [2.518, 9.792, 0.629], [3.777, 5.341, 0.629], [2.518, 2.67, 0.629], [3.777, 8.902, 0.629], [2.518, 6.231, 0.629], [1.259, 1.78, 0.629], [0.0, 9.792, 0.629], [1.259, 5.341, 0.629], [0.0, 2.67, 0.629], [1.259, 8.902, 0.629], [0.0, 6.231, 0.629], [0.0, 3.561, 1.888], [3.777, 0.89, 1.888], [0.0, 7.121, 1.888], [3.777, 4.451, 1.888], [0.0, 0.0, 1.888], [3.777, 8.011, 1.888], [2.518, 3.561, 1.888], [1.259, 0.89, 1.888], [2.518, 7.121, 1.888], [1.259, 4.451, 1.888], [2.518, 0.0, 1.888], [1.259, 8.011, 1.888], [1.259, 5.341, 3.147], [0.0, 2.67, 3.147], [1.259, 8.902, 3.147], [0.0, 6.231, 3.147], [1.259, 1.78, 3.147], [0.0, 9.792, 3.147], [3.777, 5.341, 3.147], [2.518, 2.67, 3.147], [3.777, 8.902, 3.147], [2.518, 6.231, 3.147], [3.777, 1.78, 3.147], [2.518, 9.792, 3.147], [-0.001, 7.117, 4.398], [2.513, 3.569, 4.398], [2.517, 7.123, 4.396], [2.516, -0.005, 4.395], [-0.002, 3.56, 4.398], [1.258, 8.006, 4.398], [5.033, -0.006, 4.401], [1.258, 0.881, 4.402], [3.776, 4.452, 4.403], [3.773, 0.886, 4.409], [1.253, 4.454, 4.408], [3.777, 8.008, 4.402], [-0.003, 6.218, 5.648], [2.518, 6.219, 5.649], [2.519, 2.669, 5.652], [-0.005, 9.779, 5.652], [5.028, 2.662, 5.65], [2.514, 9.775, 5.648], [1.254, 8.91, 5.67], [1.258, 5.366, 5.678], [3.771, 1.804, 5.673], [3.775, 5.36, 5.672], [3.772, 8.911, 5.673], [1.259, 1.804, 5.666], [2.514, 7.15, 6.823], [-0.003, 7.134, 6.834], [2.517, 3.585, 6.845], [2.524, 0.031, 6.818], [0.009, 0.022, 6.844], [-0.001, 3.576, 6.845], [3.775, 4.406, 6.864], [1.252, 7.966, 6.877], [3.776, 7.967, 6.879], [3.783, 0.844, 6.862], [1.258, 4.406, 6.866], [1.269, 0.851, 6.867], [-0.02, 6.537, 8.042], [2.514, 2.978, 8.059], [2.51, 6.561, 8.069], [0.006, 2.963, 8.053], [0.011, 10.106, 8.059], [2.519, 10.107, 8.066], [1.268, 8.394, 8.181], [3.783, 8.408, 8.188], [3.789, 4.816, 8.213], [3.766, 1.263, 8.209], [1.266, 1.264, 8.208], [1.259, 4.835, 8.206], [2.514, 0.446, 10.111], [2.513, 5.485, 10.13], [-0.003, 0.298, 11.34], [-0.004, 5.63, 11.352], [3.725, 8.308, 11.425], [1.3, 8.307, 11.433], [1.305, 2.965, 11.491], [3.724, 2.967, 11.489], [2.513, 5.657, 12.685], [2.515, 0.265, 12.684], [2.515, 8.302, 14.043], [2.514, 2.96, 14.066], [-0.006, 1.62, 13.941], [-0.006, 6.966, 13.937], [-0.006, 9.652, 13.93], [-0.005, 4.315, 13.967], [2.507, 0.302, 15.267], [2.507, 5.622, 15.272], [1.248, 8.314, 16.608], [1.247, 2.973, 16.645], [3.77, 8.315, 16.618], [3.769, 2.976, 16.652], [-0.011, 0.303, 16.622], [-0.011, 5.644, 16.638], [2.505, 0.308, 17.978], [2.505, 5.667, 17.986], [2.502, 8.326, 19.193], [2.502, 2.986, 19.218], [-0.017, 1.645, 19.315], [-0.017, 6.981, 19.315], [-0.016, 9.674, 19.296], [-0.017, 4.331, 19.337]]}, "structure_relaxed_in_r2scan": {"lattice_angstrom": [[5.035, 0.0, 0.0], [0.0, 10.682, 0.0], [1.246, -3.564, 37.31]], "species": ["Nb", "Nb", "Nb", "Nb", "Nb", "Nb", "Au", "Au", "Nb", "Nb", "F", "F", "F", "F", "F", "F", "F", "F", "F", "F", "F", "F", "C", "C", "C", "C", "C", "C", "C", "C", "C", "C", "C", "C", "C", "C", "C", "C", "C", "C", "C", "C", "C", "C", "C", "C", "C", "C", "C", "C", "C", "C", "C", "C", "C", "C", "C", "C", "C", "C", "C", "C", "C", "C", "C", "C", "C", "C", "C", "C", "C", "C", "C", "C", "C", "C", "C", "C", "C", "C", "C", "C", "C", "C", "C", "C", "C", "C", "C", "C", "C", "C", "C", "C", "C", "C", "C", "C", "C", "C", "C", "C", "C", "C", "C", "C", "C", "C", "C", "C", "C", "C", "C", "C", "C", "C", "C", "C", "C", "C", "C", "C", "C", "C", "C", "C", "C", "C", "C", "C", "C", "C", "C", "C", "C", "C", "C", "C", "C", "C", "C", "C", "C", "C", "C", "C", "C", "C", "C", "C", "C", "C", "C", "C", "C", "C", "C", "C", "C", "C", "C", "C", "C", "C", "C", "C", "C", "C", "C", "C", "C", "C", "C", "C", "C", "C", "C", "C", "C", "C", "C", "C", "C", "C", "C", "C", "C", "C", "C", "C", "F", "F", "F", "F", "F", "F", "F", "F", "F", "F", "F", "F", "Nb", "Nb", "Au", "Au", "Nb", "Nb", "Nb", "Nb", "Nb", "Nb", "Au", "Au", "Nb", "Nb", "Nb", "Nb", "Nb", "Nb", "Nb", "Nb", "Nb", "Nb", "Au", "Au", "Nb", "Nb", "Au", "Au", "Nb", "Nb", "Nb", "Nb"], "cartesian_positions_angstrom": [[1.26, 9.151, -16.138], [1.259, 3.944, -16.128], [0.039, 1.199, -14.87], [2.476, 1.202, -14.87], [0.05, 6.532, -14.901], [2.467, 6.547, -14.904], [3.775, 3.842, -14.63], [3.78, 9.238, -14.636], [1.258, 3.847, -13.645], [1.262, 9.213, -13.66], [5.029, 3.154, -10.623], [2.519, 10.285, -10.627], [-0.005, 10.274, -10.626], [2.521, 3.163, -10.621], [0.002, 6.709, -10.62], [2.522, 6.708, -10.62], [3.774, 8.435, -10.633], [1.256, 8.427, -10.639], [1.265, 4.864, -10.63], [1.261, 1.306, -10.628], [3.776, 4.868, -10.629], [3.774, 1.302, -10.627], [2.515, 9.766, -9.383], [0.002, 6.201, -9.378], [5.035, 9.764, -9.381], [2.519, 6.2, -9.378], [5.034, 2.641, -9.378], [2.519, 2.643, -9.377], [3.775, 8.93, -9.383], [3.776, 1.806, -9.384], [1.259, 1.81, -9.38], [1.257, 8.93, -9.383], [3.778, 5.365, -9.381], [1.26, 5.367, -9.377], [2.518, 0.011, -8.184], [5.034, 0.012, -8.183], [2.518, 7.132, -8.183], [-0.001, 3.57, -8.182], [2.519, 3.572, -8.18], [5.034, 7.132, -8.182], [3.776, 7.998, -8.184], [3.776, 0.877, -8.182], [1.258, 7.996, -8.186], [1.259, 0.876, -8.182], [1.259, 4.435, -8.182], [3.778, 4.438, -8.181], [0.0, 2.669, -6.921], [5.035, 9.79, -6.923], [2.516, 6.23, -6.924], [2.516, 9.79, -6.924], [2.518, 2.669, -6.921], [0.0, 6.229, -6.924], [3.776, 8.901, -6.924], [3.777, 1.78, -6.923], [1.259, 1.781, -6.923], [1.258, 8.901, -6.925], [3.776, 5.342, -6.923], [1.259, 5.341, -6.923], [5.035, -0.001, -5.666], [-0.0, 3.561, -5.664], [2.518, 3.561, -5.665], [-0.001, 7.121, -5.667], [3.776, 8.011, -5.666], [2.517, 7.121, -5.667], [1.258, 8.011, -5.666], [1.258, 0.89, -5.666], [2.518, -0.0, -5.666], [3.777, 0.89, -5.665], [3.777, 4.451, -5.665], [1.259, 4.45, -5.665], [3.776, 1.781, -4.407], [2.517, 6.232, -4.407], [5.035, 9.791, -4.407], [2.517, 2.67, -4.406], [3.776, 8.902, -4.408], [-0.0, 6.232, -4.407], [2.518, 9.791, -4.407], [1.259, 8.903, -4.407], [1.259, 5.342, -4.408], [-0.0, 2.669, -4.406], [1.259, 1.78, -4.408], [3.776, 5.342, -4.408], [0.0, 7.121, -3.147], [3.777, 4.451, -3.147], [0.0, 0.0, -3.147], [3.777, 8.011, -3.147], [0.0, 3.561, -3.147], [3.777, 0.89, -3.147], [2.518, 7.121, -3.147], [1.259, 4.451, -3.147], [2.518, 0.0, -3.147], [1.259, 8.011, -3.147], [2.518, 3.561, -3.147], [1.259, 0.89, -3.147], [1.259, 8.902, -1.888], [0.0, 6.231, -1.888], [1.259, 1.78, -1.888], [0.0, 9.792, -1.888], [1.259, 5.341, -1.888], [0.0, 2.67, -1.888], [3.777, 8.902, -1.888], [2.518, 6.231, -1.888], [3.777, 1.78, -1.888], [2.518, 9.792, -1.888], [3.777, 5.341, -1.888], [2.518, 2.67, -1.888], [2.518, 0.0, -0.629], [1.259, 8.011, -0.629], [2.518, 3.561, -0.629], [1.259, 0.89, -0.629], [2.518, 7.121, -0.629], [1.259, 4.451, -0.629], [0.0, 0.0, -0.629], [3.777, 8.011, -0.629], [0.0, 3.561, -0.629], [3.777, 0.89, -0.629], [0.0, 7.121, -0.629], [3.777, 4.451, -0.629], [3.777, 1.78, 0.629], [2.518, 9.792, 0.629], [3.777, 5.341, 0.629], [2.518, 2.67, 0.629], [3.777, 8.902, 0.629], [2.518, 6.231, 0.629], [1.259, 1.78, 0.629], [0.0, 9.792, 0.629], [1.259, 5.341, 0.629], [0.0, 2.67, 0.629], [1.259, 8.902, 0.629], [0.0, 6.231, 0.629], [0.0, 3.561, 1.888], [3.777, 0.89, 1.888], [0.0, 7.121, 1.888], [3.777, 4.451, 1.888], [0.0, 0.0, 1.888], [3.777, 8.011, 1.888], [2.518, 3.561, 1.888], [1.259, 0.89, 1.888], [2.518, 7.121, 1.888], [1.259, 4.451, 1.888], [2.518, 0.0, 1.888], [1.259, 8.011, 1.888], [1.259, 5.341, 3.147], [0.0, 2.67, 3.147], [1.259, 8.902, 3.147], [0.0, 6.231, 3.147], [1.259, 1.78, 3.147], [0.0, 9.792, 3.147], [3.777, 5.341, 3.147], [2.518, 2.67, 3.147], [3.777, 8.902, 3.147], [2.518, 6.231, 3.147], [3.777, 1.78, 3.147], [2.518, 9.792, 3.147], [0.0, 7.123, 4.405], [2.516, 3.56, 4.402], [2.517, 7.123, 4.404], [2.518, -0.002, 4.406], [0.001, 3.56, 4.403], [1.259, 8.012, 4.407], [5.035, -0.003, 4.404], [1.258, 0.887, 4.408], [3.777, 4.446, 4.406], [3.777, 0.887, 4.409], [1.258, 4.448, 4.406], [3.775, 8.01, 4.406], [-0.002, 6.219, 5.658], [2.518, 6.215, 5.66], [2.519, 2.657, 5.658], [-0.0, 9.777, 5.663], [5.036, 2.657, 5.658], [2.518, 9.777, 5.666], [1.258, 8.913, 5.67], [1.257, 5.354, 5.668], [3.778, 1.792, 5.671], [3.776, 5.351, 5.667], [3.776, 8.913, 5.668], [1.259, 1.791, 5.672], [2.516, 7.144, 6.85], [-0.002, 7.142, 6.852], [2.516, 3.586, 6.85], [2.521, 0.026, 6.857], [0.002, 0.023, 6.858], [-0.002, 3.586, 6.851], [3.776, 4.417, 6.866], [1.257, 7.975, 6.867], [3.774, 7.976, 6.868], [3.78, 0.859, 6.873], [1.256, 4.417, 6.865], [1.261, 0.859, 6.873], [0.003, 6.611, 8.085], [2.514, 3.04, 8.077], [2.517, 6.599, 8.089], [-0.005, 3.051, 8.08], [0.011, 10.172, 8.091], [2.526, 10.174, 8.104], [1.248, 8.448, 8.13], [3.761, 8.458, 8.127], [3.78, 4.893, 8.135], [3.777, 1.337, 8.141], [1.261, 1.332, 8.144], [1.258, 4.893, 8.133], [2.511, 0.384, 10.86], [2.511, 5.637, 10.856], [-0.007, 0.352, 11.854], [-0.006, 5.649, 11.857], [3.726, 8.338, 12.122], [1.299, 8.345, 12.125], [1.298, 3.004, 12.062], [3.728, 3.002, 12.059], [2.512, 5.728, 13.346], [2.512, 0.254, 13.348], [2.514, 8.327, 14.764], [2.515, 2.989, 14.584], [-0.004, 1.668, 14.603], [-0.005, 7.004, 14.614], [-0.005, 9.654, 14.606], [-0.006, 4.311, 14.603], [2.512, 0.401, 15.907], [2.509, 5.573, 15.907], [1.244, 8.323, 17.293], [1.245, 2.988, 17.208], [3.774, 8.332, 17.304], [3.773, 2.982, 17.219], [-0.006, 0.32, 17.26], [-0.013, 5.651, 17.261], [2.508, 0.229, 18.609], [2.505, 5.743, 18.607], [2.503, 8.327, 19.923], [2.504, 2.985, 19.749], [-0.013, 1.659, 19.921], [-0.014, 7.001, 19.912], [-0.013, 9.649, 19.908], [-0.012, 4.308, 19.92]]}}, {"contact_face": "(110)", "contact_strains_percent": [-3.5, -3.5], "area_angstrom2": 35.9, "formula": "C120Au8F16Nb22", "electron_barrier_eV": 0.41, "hole_barrier_eV": 4.89, "interface_energy_J_per_m2": -2.31, "rough_electron_barriers_at_the_semiconductors_upper_and_lower_faces_from_the_field_in_its_middle_eV": [0.52, 0.3], "k_mesh": [6, 4, 1], "largest_force_eV_per_angstrom": 0.3, "relaxation_settled": false, "thickest_mixed_layer_angstrom": 0.0, "contact_atoms": 30, "contact_atoms_over_3.6_angstrom_from_the_semiconductors": 30, "structure_from_the_learned_potential": {"lattice_angstrom": [[5.035, 0.0, 0.0], [0.0, 7.121, 0.0], [-1.298, -1.49, 37.42]], "species": ["Nb", "Nb", "Nb", "Nb", "Au", "Au", "Nb", "Nb", "F", "F", "F", "F", "F", "F", "F", "F", "C", "C", "C", "C", "C", "C", "C", "C", "C", "C", "C", "C", "C", "C", "C", "C", "C", "C", "C", "C", "C", "C", "C", "C", "C", "C", "C", "C", "C", "C", "C", "C", "C", "C", "C", "C", "C", "C", "C", "C", "C", "C", "C", "C", "C", "C", "C", "C", "C", "C", "C", "C", "C", "C", "C", "C", "C", "C", "C", "C", "C", "C", "C", "C", "C", "C", "C", "C", "C", "C", "C", "C", "C", "C", "C", "C", "C", "C", "C", "C", "C", "C", "C", "C", "C", "C", "C", "C", "C", "C", "C", "C", "C", "C", "C", "C", "C", "C", "C", "C", "C", "C", "C", "C", "C", "C", "C", "C", "C", "C", "C", "C", "C", "C", "C", "C", "C", "C", "C", "C", "F", "F", "F", "F", "F", "F", "F", "F", "Nb", "Nb", "Au", "Au", "Nb", "Nb", "Nb", "Nb", "Nb", "Nb", "Au", "Au", "Nb", "Nb", "Nb", "Nb", "Nb", "Nb", "Au", "Au", "Nb", "Nb"], "cartesian_positions_angstrom": [[3.79, 1.204, -15.424], [1.276, 1.211, -15.423], [5.049, 5.696, -14.595], [2.529, 3.825, -14.577], [5.043, 3.045, -13.637], [2.529, 6.485, -13.637], [5.042, 0.388, -12.811], [2.52, 2.008, -12.748], [3.781, 1.359, -10.694], [2.513, 3.197, -10.647], [1.25, 1.352, -10.698], [1.27, 4.918, -10.66], [3.762, 4.912, -10.646], [-0.006, 6.751, -10.611], [0.004, 3.211, -10.591], [2.521, 6.783, -10.553], [2.52, 2.645, -9.373], [1.26, 5.372, -9.375], [3.769, 5.368, -9.374], [3.779, 1.826, -9.37], [1.26, 1.82, -9.367], [0.005, 2.654, -9.363], [-0.008, 6.195, -9.343], [2.522, 6.204, -9.326], [2.52, 3.579, -8.173], [1.263, 4.438, -8.178], [3.787, 4.435, -8.176], [1.265, 0.872, -8.174], [-0.001, 0.023, -8.168], [3.775, 0.88, -8.179], [5.039, 3.571, -8.164], [2.519, 0.015, -8.152], [5.042, 2.67, -6.91], [2.519, 2.672, -6.909], [1.254, 5.346, -6.914], [1.265, 1.778, -6.914], [5.03, 6.231, -6.91], [3.776, 5.342, -6.912], [3.776, 1.783, -6.911], [2.522, 6.232, -6.902], [2.514, 3.566, -5.658], [3.777, 4.453, -5.663], [5.033, 7.122, -5.658], [1.256, 4.454, -5.654], [1.263, 0.888, -5.659], [2.519, -0.004, -5.649], [3.776, 0.893, -5.657], [5.032, 3.563, -5.652], [5.033, 2.67, -4.396], [1.26, 5.347, -4.401], [1.252, 1.778, -4.402], [2.515, 2.675, -4.404], [2.521, 6.229, -4.397], [3.774, 1.782, -4.396], [-0.001, 6.232, -4.401], [3.774, 5.343, -4.403], [0.0, 0.0, -3.147], [3.777, 4.451, -3.147], [0.0, 3.561, -3.147], [3.777, 0.89, -3.147], [2.518, 0.0, -3.147], [1.259, 4.451, -3.147], [2.518, 3.561, -3.147], [1.259, 0.89, -3.147], [1.259, 1.78, -1.888], [0.0, 6.231, -1.888], [1.259, 5.341, -1.888], [0.0, 2.67, -1.888], [3.777, 1.78, -1.888], [2.518, 6.231, -1.888], [3.777, 5.341, -1.888], [2.518, 2.67, -1.888], [2.518, 3.561, -0.629], [1.259, 0.89, -0.629], [2.518, 0.0, -0.629], [1.259, 4.451, -0.629], [0.0, 3.561, -0.629], [3.777, 0.89, -0.629], [0.0, 0.0, -0.629], [3.777, 4.451, -0.629], [3.777, 5.341, 0.629], [2.518, 2.67, 0.629], [3.777, 1.78, 0.629], [2.518, 6.231, 0.629], [1.259, 5.341, 0.629], [0.0, 2.67, 0.629], [1.259, 1.78, 0.629], [0.0, 6.231, 0.629], [0.0, 0.0, 1.888], [3.777, 4.451, 1.888], [0.0, 3.561, 1.888], [3.777, 0.89, 1.888], [2.518, 0.0, 1.888], [1.259, 4.451, 1.888], [2.518, 3.561, 1.888], [1.259, 0.89, 1.888], [1.259, 1.78, 3.147], [0.0, 6.231, 3.147], [1.259, 5.341, 3.147], [0.0, 2.67, 3.147], [3.777, 1.78, 3.147], [2.518, 6.231, 3.147], [3.777, 5.341, 3.147], [2.518, 2.67, 3.147], [1.26, 0.893, 4.398], [3.781, 4.451, 4.402], [1.268, 4.445, 4.406], [-0.0, 0.005, 4.408], [3.774, 0.893, 4.404], [2.518, 0.001, 4.404], [0.004, 3.562, 4.405], [2.525, 3.558, 4.398], [1.263, 1.782, 5.651], [1.264, 5.338, 5.667], [3.781, 5.338, 5.657], [0.003, 2.671, 5.66], [0.005, 6.228, 5.666], [3.78, 1.786, 5.658], [2.522, 6.23, 5.664], [2.522, 2.674, 5.659], [3.782, 4.44, 6.91], [1.265, 0.883, 6.905], [1.263, 4.438, 6.928], [0.005, 3.58, 6.92], [3.783, 0.874, 6.917], [0.009, 0.019, 6.928], [2.522, 0.021, 6.926], [2.52, 3.582, 6.92], [1.266, 1.815, 8.074], [3.781, 1.825, 8.083], [3.782, 5.363, 8.108], [0.005, 6.192, 8.113], [2.525, 6.194, 8.112], [1.266, 5.372, 8.124], [0.009, 2.638, 8.111], [2.522, 2.643, 8.111], [1.261, 1.236, 9.298], [3.785, 4.813, 9.346], [3.776, 1.28, 9.359], [0.028, 3.111, 9.386], [1.271, 4.835, 9.404], [2.517, 3.114, 9.387], [-0.002, 6.667, 9.436], [2.537, 6.674, 9.434], [1.246, 6.03, 11.481], [3.761, 0.516, 11.544], [1.245, 1.549, 12.377], [3.764, 4.985, 12.38], [1.247, 4.209, 13.307], [3.765, 2.33, 13.336], [2.502, 6.831, 14.163], [-0.013, 6.827, 14.167], [1.244, 2.392, 15.145], [3.762, 4.147, 15.155], [3.761, 1.457, 16.155], [1.243, 5.077, 16.15], [1.242, 0.632, 17.18], [3.76, 5.909, 17.184], [2.499, 3.274, 18.079], [5.016, 3.269, 18.082], [1.237, 5.915, 18.975], [3.754, 0.626, 18.977], [3.755, 5.082, 20.01], [1.237, 1.463, 20.009], [1.235, 4.156, 21.009], [3.752, 2.389, 21.006]]}, "structure_relaxed_in_r2scan": {"lattice_angstrom": [[5.035, 0.0, 0.0], [0.0, 7.121, 0.0], [-1.281, -1.464, 38.445]], "species": ["Nb", "Nb", "Nb", "Nb", "Au", "Au", "Nb", "Nb", "F", "F", "F", "F", "F", "F", "F", "F", "C", "C", "C", "C", "C", "C", "C", "C", "C", "C", "C", "C", "C", "C", "C", "C", "C", "C", "C", "C", "C", "C", "C", "C", "C", "C", "C", "C", "C", "C", "C", "C", "C", "C", "C", "C", "C", "C", "C", "C", "C", "C", "C", "C", "C", "C", "C", "C", "C", "C", "C", "C", "C", "C", "C", "C", "C", "C", "C", "C", "C", "C", "C", "C", "C", "C", "C", "C", "C", "C", "C", "C", "C", "C", "C", "C", "C", "C", "C", "C", "C", "C", "C", "C", "C", "C", "C", "C", "C", "C", "C", "C", "C", "C", "C", "C", "C", "C", "C", "C", "C", "C", "C", "C", "C", "C", "C", "C", "C", "C", "C", "C", "C", "C", "C", "C", "C", "C", "C", "C", "F", "F", "F", "F", "F", "F", "F", "F", "Nb", "Nb", "Au", "Au", "Nb", "Nb", "Nb", "Nb", "Nb", "Nb", "Au", "Au", "Nb", "Nb", "Nb", "Nb", "Nb", "Nb", "Au", "Au", "Nb", "Nb"], "cartesian_positions_angstrom": [[3.787, 1.163, -16.072], [1.262, 1.163, -16.064], [5.045, 5.596, -15.176], [2.52, 3.808, -15.151], [5.034, 2.965, -14.147], [2.53, 6.477, -14.157], [5.05, 0.296, -13.427], [2.515, 2.027, -13.328], [3.784, 1.387, -10.708], [2.519, 3.22, -10.603], [1.249, 1.39, -10.706], [1.275, 4.951, -10.676], [3.771, 4.938, -10.678], [0.001, 6.787, -10.592], [-0.006, 3.234, -10.574], [2.522, 6.797, -10.563], [2.517, 2.648, -9.38], [1.262, 5.381, -9.398], [3.778, 5.377, -9.402], [3.776, 1.818, -9.4], [1.258, 1.819, -9.398], [-0.001, 2.651, -9.369], [0.001, 6.21, -9.369], [2.52, 6.212, -9.359], [2.517, 3.571, -8.184], [1.259, 4.438, -8.194], [3.778, 4.437, -8.194], [1.26, 0.878, -8.197], [0.002, 0.013, -8.18], [3.776, 0.877, -8.197], [5.037, 3.569, -8.174], [2.518, 0.011, -8.172], [5.036, 2.671, -6.919], [2.517, 2.67, -6.923], [1.259, 5.343, -6.928], [1.258, 1.78, -6.928], [5.036, 6.232, -6.923], [3.778, 5.343, -6.928], [3.777, 1.781, -6.929], [2.518, 6.231, -6.92], [2.518, 3.561, -5.665], [3.777, 4.452, -5.668], [5.036, 7.12, -5.665], [1.258, 4.452, -5.668], [1.259, 0.888, -5.668], [2.518, -0.001, -5.664], [3.776, 0.889, -5.669], [5.036, 3.56, -5.665], [5.036, 2.672, -4.406], [1.259, 5.341, -4.407], [1.259, 1.778, -4.408], [2.517, 2.67, -4.406], [2.518, 6.232, -4.406], [3.777, 1.779, -4.408], [-0.001, 6.231, -4.406], [3.776, 5.34, -4.406], [0.0, 0.0, -3.147], [3.777, 4.451, -3.147], [0.0, 3.561, -3.147], [3.777, 0.89, -3.147], [2.518, 0.0, -3.147], [1.259, 4.451, -3.147], [2.518, 3.561, -3.147], [1.259, 0.89, -3.147], [1.259, 1.78, -1.888], [0.0, 6.231, -1.888], [1.259, 5.341, -1.888], [0.0, 2.67, -1.888], [3.777, 1.78, -1.888], [2.518, 6.231, -1.888], [3.777, 5.341, -1.888], [2.518, 2.67, -1.888], [2.518, 3.561, -0.629], [1.259, 0.89, -0.629], [2.518, 0.0, -0.629], [1.259, 4.451, -0.629], [0.0, 3.561, -0.629], [3.777, 0.89, -0.629], [0.0, 0.0, -0.629], [3.777, 4.451, -0.629], [3.777, 5.341, 0.629], [2.518, 2.67, 0.629], [3.777, 1.78, 0.629], [2.518, 6.231, 0.629], [1.259, 5.341, 0.629], [0.0, 2.67, 0.629], [1.259, 1.78, 0.629], [0.0, 6.231, 0.629], [0.0, 0.0, 1.888], [3.777, 4.451, 1.888], [0.0, 3.561, 1.888], [3.777, 0.89, 1.888], [2.518, 0.0, 1.888], [1.259, 4.451, 1.888], [2.518, 3.561, 1.888], [1.259, 0.89, 1.888], [1.259, 1.78, 3.147], [0.0, 6.231, 3.147], [1.259, 5.341, 3.147], [0.0, 2.67, 3.147], [3.777, 1.78, 3.147], [2.518, 6.231, 3.147], [3.777, 5.341, 3.147], [2.518, 2.67, 3.147], [1.26, 0.893, 4.405], [3.776, 4.455, 4.407], [1.26, 4.454, 4.408], [0.0, 0.0, 4.409], [3.776, 0.892, 4.405], [2.518, -0.001, 4.408], [-0.001, 3.561, 4.412], [2.518, 3.561, 4.412], [1.26, 1.782, 5.66], [1.259, 5.343, 5.666], [3.776, 5.342, 5.663], [-0.001, 2.67, 5.676], [-0.0, 6.231, 5.672], [3.776, 1.778, 5.663], [2.518, 6.231, 5.671], [2.519, 2.671, 5.675], [3.777, 4.45, 6.92], [1.258, 0.88, 6.906], [1.258, 4.449, 6.928], [-0.0, 3.581, 6.95], [3.777, 0.878, 6.915], [0.001, 0.013, 6.948], [2.517, 0.014, 6.948], [2.518, 3.581, 6.949], [1.259, 1.791, 8.09], [3.778, 1.794, 8.097], [3.776, 5.37, 8.12], [-0.002, 6.197, 8.157], [2.518, 6.197, 8.158], [1.258, 5.375, 8.127], [0.001, 2.623, 8.152], [2.518, 2.623, 8.152], [1.257, 1.153, 9.265], [3.774, 4.718, 9.286], [3.777, 1.157, 9.291], [0.007, 3.014, 9.448], [1.256, 4.732, 9.313], [2.518, 3.015, 9.449], [-0.002, 6.561, 9.554], [2.521, 6.563, 9.552], [1.252, 5.937, 11.899], [3.764, 0.531, 11.996], [1.246, 1.474, 12.77], [3.768, 4.994, 12.762], [1.249, 4.151, 13.741], [3.764, 2.355, 13.76], [2.509, 6.792, 14.665], [-0.014, 6.793, 14.668], [1.246, 2.343, 15.609], [3.766, 4.143, 15.615], [3.763, 1.438, 16.58], [1.249, 5.042, 16.587], [1.245, 0.608, 17.617], [3.765, 5.881, 17.607], [2.504, 3.244, 18.526], [5.022, 3.249, 18.519], [1.246, 5.88, 19.43], [3.761, 0.616, 19.439], [3.764, 5.052, 20.461], [1.24, 1.451, 20.456], [1.245, 4.159, 21.438], [3.76, 2.339, 21.429]]}}], "notes_on_the_results": {"notes": ["the relaxation of cells 1 and 3 stopped before it had settled, so those values aren't a fully relaxed interface's", "at electron barriers under 0.36 eV the Fermi level is inside r²SCAN's own conduction band, whose electrons may hold the barrier up"]}, "run_times": ["structure search with the learned potential PET-MAD, 3 runs (166 to 234 atoms): 1,603 to 2,436 s each on 16 vCPUs (AMD EPYC).", "r²SCAN relaxation in our DFT code, 3 runs (166 to 234 atoms): 641 to 1,251 s each on 16 vCPUs (Intel Xeon).", "r²SCAN single point in our DFT code, 3 runs (166 to 234 atoms): 568 to 1,503 s each on 16 vCPUs (AMD EPYC, Intel Xeon)."]}